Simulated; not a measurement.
{"material": "amorphous SiO₂/largely crystalline HfO₂ with an oxide layer of 75% Pb and 25% Ce", "family": "dipole layers between amorphous silica and largely crystalline hafnia", "design": {"dopant": "Pb", "codopant": "Ce", "share": 25}, "added_cations_1e14_per_cm2": {"Ce": 1.81, "Pb": 5.44}, "method": "Learned potentials made this structure. NEP89 quenched the two films, and PET-MAD relaxed them, and then, with every mass set to 25 u, melted the middle of the stack at 5000 K, held it at 3200 K for 4.5 ps, cooled it to 1400 K in 9 ps and then to 100 K, and relaxed it. r²SCAN at 500 eV (PAW, Γ point, dipole correction) then relaxed it for up to 12 steps, towards 0.12 eV/Å. Atoms tagged 0 stayed where the potentials put them, and those tagged 2 moved as one body. The undoped stacks' and crystalline oxides' values were calculated beforehand in the DFT code, with the same PAW files. A threshold shift is the vacuum step of a blank, which is the same stack with a layer of HfO₂, less this stack's.", "check_against_measurements": "This method missed its check: for six elements, differences between mean shifts were 0.32 V off, where 0.25 was allowed and predicting no change gives 0.44. That supports a large change's direction, and not its size. The other quantities are unchecked. No measured shift was compared for Ce. No measured shift was compared for Pb.", "limits": "There is no silicon channel, gate metal or fixed charge, and the layer was put at the interface by hand. The potentials have no explicit long-range electrostatics. PET-MAD's energies favour large dipoles more than r²SCAN's do, so it probably exaggerates differences between layers. The slab's free faces can set its gap. The melt's height is fixed by an assumed volume for each oxide, which the added thickness mostly repeats.", "note": "This is one small glass. Its step scatters from glass to glass by 0.6 to 1.2 V, depending on the layer, so only the mean of many is a prediction. A state's shares are as the DFT code divides it among the atoms, and another division would give other shares.", "zero_of_the_shifts": "The blank only adds HfO₂ to HfO₂, which should shift nothing, yet its vacuum step lies 0.26 ± 0.05 V from that of the stack with no layer, for an unknown cause. So the zero of these shifts is unsure by about that much, and those from the blank were mostly more negative than the measured ones.", "threshold_shift_of_all_cells_V": {"mean": -0.707, "standard_error": 0.065, "cells": 122, "mean_from_the_stack_with_no_layer": -0.448}, "r2SCAN": {"vacuum_step_hafnia_less_silica_eV": 0.076, "slab_gap_eV": 1.672, "highest_filled_state_shares": {"Si": 0.0, "O": 0.95, "Hf": 0.05, "Pb": 0.0, "Ce": 0.0}, "lowest_empty_state_shares": {"Si": 0.0, "O": 0.03, "Hf": 0.0, "Pb": 0.0, "Ce": 0.97}, "threshold_shift_V": -1.038, "largest_force_left_eV_per_angstrom": 0.802, "dopants": {"Ce": {"effective_coordination_number": 5.21, "oxygen_bond_angstrom": 2.218, "share_of_its_oxygens_on_Si": 0.44, "share_of_its_oxygens_on_Hf": 0.44}, "Pb": {"effective_coordination_number": 3.45, "oxygen_bond_angstrom": 2.36, "share_of_its_oxygens_on_Si": 0.59, "share_of_its_oxygens_on_Hf": 0.35}}, "Si_O_Si_bridges": 43, "oxygens_on_one_Si": 10, "O_O_bonds": 0}, "structure_from_the_learned_potentials": {"cell_angstrom": [10.5, 10.5, 30.0], "elements": "Si O Si O O Si Si O Si O O O O Si O Si O O O O Si O Si O O Si Si Si O O O O Si O O Si O O O Si O O O Si O Si O O O O O O O Si Si O O O O O O O Si Si Si O Si O O Si O O Hf Hf Hf Hf Hf O O O Hf Hf O Hf Hf O O O O O O Hf O O O O O O Hf Hf O Hf O O O O O O Hf O O O Hf O Hf O Hf Hf O O O O O Hf O Hf O O O O O Hf Hf O Hf Hf O O O O O O O O Pb O O O Pb Pb Ce Pb O O O Ce Pb O O O Pb O", "tags": "111100101001000000000101111000010101001010100010101100110001111111110011222122222111221121121212111112121112121222121121221212121221122121112122111111111111111111", "positions_angstrom": [[7.929, 5.166, 9.084], [9.418, 0.232, 12.806], [2.566, 1.966, 10.78], [1.498, 1.118, 9.902], [0.617, 8.298, 5.988], [5.634, 7.336, 8.668], [3.171, 6.523, 13.301], [6.863, 6.361, 9.118], [9.04, 9.95, 11.422], [8.092, 10.269, 8.064], [0.619, 5.64, 6.124], [4.858, 7.91, 9.978], [3.835, 1.949, 5.498], [0.667, 4.243, 6.954], [4.625, 6.351, 7.842], [8.202, 0.136, 6.47], [4.425, 3.103, 7.739], [7.179, 9.641, 5.658], [0.771, 4.534, 8.552], [8.822, 2.155, 8.698], [4.677, 1.736, 8.578], [4.666, 6.322, 13.788], [8.435, 2.931, 7.332], [4.376, 9.727, 11.782], [9.924, 5.902, 14.879], [1.336, 4.728, 11.614], [9.178, 1.611, 13.681], [1.352, 7.004, 6.584], [7.817, 1.752, 6.347], [5.42, 7.312, 5.496], [9.778, 3.491, 6.632], [10.427, 9.651, 10.597], [3.579, 0.453, 6.141], [8.414, 2.716, 12.626], [2.006, 3.444, 6.521], [3.663, 8.566, 10.903], [9.753, 10.49, 5.989], [1.272, 7.04, 8.217], [2.464, 9.153, 9.994], [5.799, 8.831, 6.062], [3.092, 7.483, 11.949], [2.869, 7.014, 6.035], [2.818, 1.319, 12.232], [7.788, 0.97, 9.113], [6.238, 1.427, 8.902], [0.658, 9.84, 6.486], [8.061, 4.428, 10.551], [2.009, 0.063, 5.931], [7.85, 7.448, 14.371], [0.725, 9.852, 8.095], [8.063, 0.456, 10.595], [2.516, 7.866, 17.05], [3.978, 0.544, 7.719], [3.627, 3.347, 6.343], [8.739, 4.189, 12.031], [3.983, 1.933, 10.009], [5.976, 8.555, 7.656], [4.214, 4.76, 5.744], [7.401, 4.099, 7.854], [8.409, 8.541, 11.771], [9.318, 6.024, 8.909], [5.184, 1.0, 13.534], [8.314, 5.886, 14.625], [0.435, 5.989, 9.127], [3.883, 0.301, 12.952], [2.318, 5.191, 12.792], [1.158, 10.06, 9.635], [8.053, 5.28, 13.051], [4.566, 9.791, 5.58], [4.319, 6.324, 6.24], [2.012, 3.472, 10.884], [1.016, 6.015, 10.628], [6.794, 4.437, 22.972], [9.382, 2.684, 24.07], [4.131, 9.686, 24.063], [2.523, 4.401, 19.083], [9.384, 9.684, 24.068], [8.235, 0.938, 24.496], [5.385, 6.185, 22.487], [2.664, 6.186, 22.683], [1.548, 4.437, 22.974], [5.079, 6.163, 20.36], [1.172, 2.692, 18.906], [10.351, 2.684, 20.389], [9.381, 6.183, 24.07], [5.426, 4.44, 24.447], [6.372, 5.991, 18.795], [1.095, 6.334, 18.761], [0.175, 7.939, 24.436], [3.638, 6.166, 18.856], [6.526, 0.973, 20.866], [1.548, 7.938, 22.967], [7.435, 5.097, 15.7], [8.234, 4.437, 24.498], [1.279, 7.934, 20.818], [0.174, 4.432, 24.444], [9.233, 4.421, 20.66], [1.275, 0.926, 20.787], [2.555, 7.981, 19.16], [2.502, 0.965, 19.084], [3.67, 2.711, 18.791], [6.797, 7.932, 22.968], [4.001, 4.418, 20.608], [2.661, 2.689, 22.687], [3.997, 0.949, 20.57], [6.479, 9.813, 18.909], [7.348, 7.861, 17.097], [0.136, 2.679, 22.488], [5.083, 2.69, 20.34], [7.916, 6.183, 22.676], [9.268, 7.968, 20.524], [5.382, 2.695, 22.487], [6.798, 0.937, 22.969], [2.661, 9.688, 22.675], [10.376, 9.687, 20.317], [5.424, 0.938, 24.435], [7.749, 0.956, 19.264], [5.092, 9.715, 20.338], [8.235, 7.93, 24.496], [0.166, 8.629, 15.594], [7.91, 2.689, 22.682], [2.984, 7.941, 24.494], [9.232, 0.928, 20.641], [4.132, 2.688, 24.073], [6.528, 7.883, 20.744], [1.545, 0.937, 22.969], [4.023, 7.96, 20.59], [2.984, 0.935, 24.494], [0.064, 2.05, 14.316], [0.133, 9.688, 22.483], [5.425, 7.937, 24.44], [7.751, 7.972, 19.069], [7.773, 4.405, 19.24], [2.984, 4.44, 24.504], [4.133, 6.188, 24.072], [10.332, 6.208, 20.354], [5.384, 9.683, 22.48], [1.276, 4.493, 20.757], [6.541, 4.428, 20.842], [6.488, 2.67, 18.862], [0.14, 6.182, 22.49], [3.694, 9.728, 18.746], [0.175, 0.932, 24.442], [7.907, 9.684, 22.686], [5.72, 6.419, 16.502], [1.206, 9.666, 18.819], [8.938, 9.759, 18.71], [7.99, 1.416, 14.783], [0.095, 7.805, 13.414], [6.248, 2.687, 14.343], [2.111, 9.698, 15.981], [8.388, 9.321, 15.847], [3.06, 10.013, 14.112], [8.957, 2.682, 18.785], [8.896, 6.122, 18.82], [1.082, 6.337, 16.429], [0.337, 2.663, 16.526], [2.147, 7.115, 14.441], [10.334, 4.353, 12.089], [1.947, 4.536, 16.962], [6.536, 7.426, 12.452], [2.01, 1.044, 16.95]]}, "structure_after_r2SCAN": {"cell_angstrom": [10.5, 10.5, 30.0], "elements": "Si O Si O O Si Si O Si O O O O Si O Si O O O O Si O Si O O Si Si Si O O O O Si O O Si O O O Si O O O Si O Si O O O O O O O Si Si O O O O O O O Si Si Si O Si O O Si O O Hf Hf Hf Hf Hf O O O Hf Hf O Hf Hf O O O O O O Hf O O O O O O Hf Hf O Hf O O O O O O Hf O O O Hf O Hf O Hf Hf O O O O O Hf O Hf O O O O O Hf Hf O Hf Hf O O O O O O O O Pb O O O Pb Pb Ce Pb O O O Ce Pb O O O Pb O", "tags": "111100101001000000000101111000010101001010100010101100110001111111110011222122222111221121121212111112121112121222121121221212121221122121112122111111111111111111", "positions_angstrom": [[7.934, 5.156, 9.108], [9.206, -0.116, 12.778], [2.51, 1.948, 10.785], [1.438, 0.992, 10.038], [0.617, 8.298, 5.988], [5.634, 7.336, 8.668], [3.115, 6.499, 13.166], [6.863, 6.361, 9.118], [8.867, 9.741, 11.31], [8.092, 10.269, 8.064], [0.619, 5.64, 6.124], [4.882, 7.969, 9.961], [3.835, 1.949, 5.498], [0.667, 4.243, 6.954], [4.625, 6.351, 7.842], [8.202, 0.136, 6.47], [4.425, 3.103, 7.739], [7.179, 9.641, 5.658], [0.771, 4.534, 8.552], [8.822, 2.155, 8.698], [4.677, 1.736, 8.578], [4.618, 6.379, 13.684], [8.435, 2.931, 7.332], [4.224, 9.781, 11.764], [9.737, 5.782, 14.872], [1.338, 4.723, 11.57], [9.155, 1.337, 13.57], [1.352, 7.004, 6.584], [7.817, 1.752, 6.347], [5.42, 7.312, 5.496], [9.778, 3.491, 6.632], [10.312, 9.483, 10.544], [3.579, 0.453, 6.141], [8.983, 2.426, 12.32], [2.006, 3.444, 6.521], [3.637, 8.583, 10.861], [9.753, 10.49, 5.989], [1.272, 7.04, 8.217], [2.407, 9.066, 9.936], [5.799, 8.831, 6.062], [3.109, 7.413, 11.808], [2.869, 7.014, 6.035], [2.867, 1.494, 12.28], [7.788, 0.97, 9.113], [6.238, 1.427, 8.902], [0.658, 9.84, 6.486], [8.103, 4.423, 10.596], [2.009, 0.063, 5.931], [7.613, 7.101, 14.082], [0.725, 9.852, 8.095], [8.013, 0.41, 10.573], [2.12, 8.506, 16.651], [3.978, 0.544, 7.719], [3.627, 3.347, 6.343], [8.824, 4.015, 12.053], [3.908, 1.947, 9.972], [5.976, 8.555, 7.656], [4.214, 4.76, 5.744], [7.401, 4.099, 7.854], [8.11, 8.367, 11.517], [9.314, 6.018, 8.913], [5.032, 0.83, 13.732], [8.134, 5.645, 14.674], [0.434, 5.99, 9.117], [3.725, 0.281, 12.994], [2.485, 5.062, 12.629], [1.087, 9.965, 9.66], [7.89, 4.691, 13.245], [4.566, 9.791, 5.58], [4.319, 6.324, 6.24], [1.798, 3.395, 10.805], [1.051, 6.016, 10.594], [6.593, 4.954, 22.571], [9.18, 3.201, 23.67], [3.93, 10.203, 23.662], [2.353, 4.928, 18.757], [9.182, 10.2, 23.667], [8.033, 1.454, 24.095], [5.184, 6.702, 22.087], [2.462, 6.703, 22.282], [1.346, 4.954, 22.574], [4.88, 6.688, 19.988], [0.969, 3.211, 18.493], [10.143, 3.19, 19.995], [9.179, 6.699, 23.669], [5.224, 4.956, 24.046], [6.156, 6.446, 18.441], [0.929, 6.777, 18.445], [-0.026, 8.456, 24.036], [3.455, 6.711, 18.424], [6.344, 1.49, 20.452], [1.346, 8.454, 22.566], [7.277, 5.103, 15.916], [8.032, 4.954, 24.098], [1.071, 8.487, 20.395], [-0.027, 4.949, 24.044], [9.024, 4.917, 20.195], [1.077, 1.446, 20.382], [2.357, 8.527, 18.765], [2.354, 1.471, 18.728], [3.489, 3.232, 18.437], [6.595, 8.449, 22.568], [3.812, 4.953, 20.234], [2.459, 3.206, 22.286], [3.823, 1.476, 20.207], [6.272, 10.323, 18.496], [6.965, 8.229, 16.727], [-0.065, 3.196, 22.088], [4.928, 3.212, 19.948], [7.714, 6.7, 22.276], [9.054, 8.479, 20.14], [5.181, 3.212, 22.086], [6.597, 1.454, 22.568], [2.459, 10.204, 22.274], [10.17, 10.198, 19.916], [5.222, 1.455, 24.035], [7.561, 1.451, 18.846], [4.904, 10.227, 19.958], [8.033, 8.446, 24.095], [-0.264, 8.655, 15.196], [7.709, 3.205, 22.281], [2.783, 8.457, 24.093], [9.028, 1.438, 20.23], [3.93, 3.205, 23.672], [6.333, 8.401, 20.332], [1.344, 1.453, 22.568], [3.818, 8.465, 20.208], [2.783, 1.452, 24.093], [-0.014, 1.287, 14.5], [-0.068, 10.205, 22.082], [5.224, 8.454, 24.039], [7.549, 8.512, 18.669], [7.582, 4.9, 18.744], [2.782, 4.957, 24.103], [3.932, 6.704, 23.672], [10.096, 6.714, 19.975], [5.182, 10.199, 22.079], [1.063, 4.975, 20.387], [6.37, 4.899, 20.418], [6.301, 3.15, 18.425], [-0.061, 6.699, 22.089], [3.489, 10.239, 18.434], [-0.027, 1.449, 24.042], [7.706, 10.201, 22.286], [5.398, 6.649, 16.289], [0.972, 10.224, 18.375], [8.737, 10.237, 18.306], [7.859, 1.56, 14.531], [-0.176, 7.554, 13.162], [5.924, 2.585, 14.594], [1.315, 10.321, 15.621], [7.874, 9.28, 15.089], [2.682, 10.036, 13.97], [8.803, 3.16, 18.32], [8.704, 6.664, 18.402], [0.901, 6.782, 16.198], [0.294, 3.215, 16.292], [1.955, 7.028, 14.168], [10.336, 4.606, 12.208], [1.862, 4.984, 16.659], [6.448, 6.769, 12.146], [1.924, 1.578, 16.608]]}, "run_times": ["melt and quench of 2 cells with the learned potential PET-MAD, 64 runs (162 atoms): 2,190 to 7,304 s each on 4 vCPUs (AMD EPYC, Intel Xeon).", "r²SCAN relaxation, 128 runs (162 atoms): 320 to 14,587 s each on 16 vCPUs (AMD EPYC, Intel Xeon).", "HSE06 single point, 3 runs (162 atoms): 591 to 923 s each on 16 vCPUs (AMD EPYC)."]}